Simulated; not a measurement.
{"material": "amorphous Ni₅₅N₂₀Al₁₄B₁₁", "family": "amorphous metals", "design": {"base": "Ni", "second": "N", "second_percent": 20, "third": "B", "third_percent": 11, "fourth": "Al", "fourth_percent": 14}, "nominal_atomic_percent": {"Al": 14.0, "B": 11.0, "N": 20.0, "Ni": 55.0}, "method": "One cell of this glass, which learned potentials quenched from the melt and DFT then relaxed. One cell's values scatter about the glass's. Where there is nitrogen, springs keep its atoms from pairing while a cell is hot, so a real melt might lose that nitrogen as gas. So fast a quench leaves more disorder than a real glass has, and the composition may really crystallise or unmix. VASP then calculated the cells in r²SCAN at one k-point, without spin. A cell counts as relaxed if no force is over 0.15 eV/Å. For the moduli, our DFT code relaxed the atoms of this cell further, to a tolerance of 0.01 eV/Å, in r²SCAN at one k-point, at VASP's volume and with spin treated as in VASP. No atom moved by more than 0.04 Å. Our DFT code then relaxed the atoms again under each of six strains, at ±1%. A cell gives no moduli if an atom then moves by over 0.15 Å. One k-point is coarse for a metal, so a finer mesh could move the moduli either way. The moduli are Voigt's averages, an upper bound. Neighbours are counted within the mean of their solid-angle shells (but within 0.4 Å of the sum of their covalent radii for a pair with N, or of B or P with B, Si, P or Ge), and their means are over the atoms. The mean bond length is over all those pairs. The check against measurements used each kind of bond's median instead, and not this mean. The formation energy is from the elements' crystals and molecules, whose runs had their own cutoff and k-meshes, with no correction.", "check_against_measurements": {"summary": "Against measurements on amorphous metals, this method's mean error, and its root-mean-square error in a change, were: density 3% high and 9% (31 cases); Young's modulus 9% low and 17% (58 cases, and 2 with no value). Over amorphous materials of all sorts, they were 1% high and 2% for 50 bond lengths, and 1% high and 13% for 53 coordination numbers. No formation energy or thermal conductivity was compared. Magnetisations were compared almost only for alloys rich in Fe, Co and Ni. The spins start parallel, so a dilute alloy can keep a moment here and really be no ferromagnet, as Co₄₅Y₅₅ did, with 0.12 T. Moduli for which DFT relaxed the atoms under strain, as here, weren't compared with measurements. In those that were, a learned potential proposed how the atoms shift, which relaxes them less fully, and so gives stiffer values. So this record's method is probably further below measured moduli, on average, than that comparison shows.", "properties": {"density": {"bar": "missed, with an error in a change of 9%, against a bar of 5.5% and 80% for predicting no change", "least_change_taken_as_resolved": "10%"}, "Young's modulus": {"bar": "unchecked", "least_change_taken_as_resolved": "22%"}}}, "atoms_in_the_cell": {"Al": 14, "B": 11, "N": 21, "Ni": 56}, "density_g_per_cm3": 6.264, "youngs_modulus_gpa": 108.808, "mean_coordination": 9.647, "mean_bond_length_angstrom": 2.392, "formation_energy_ev_per_atom": -0.169, "bulk_modulus_gpa": 147.633, "shear_modulus_gpa": 39.505, "failures": [], "structure_from_the_learned_potential": {"cubic_cell_side_angstrom": 10.283, "positions_angstrom": {"Al": [[3.173, 3.315, 0.516], [5.37, 4.199, 6.498], [1.063, 4.167, 2.77], [3.914, 5.758, 2.028], [6.08, 0.369, 3.26], [5.589, 5.667, 9.337], [1.241, 4.795, 8.842], [0.824, 10.02, 8.55], [8.207, 5.24, 1.475], [7.497, 2.647, 0.395], [3.649, 0.021, 8.866], [9.789, 1.82, 4.337], [1.767, 8.845, 4.409], [8.538, 4.691, 7.023]], "B": [[7.071, 0.474, 6.857], [2.013, 6.244, 4.09], [8.601, 2.57, 8.109], [9.643, 1.338, 1.355], [5.683, 3.759, 1.945], [6.446, 7.682, 8.274], [1.148, 3.367, 5.649], [8.992, 6.136, 3.523], [6.27, 7.714, 5.568], [5.664, 9.996, 9.947], [0.345, 3.284, 0.406]], "N": [[5.027, 6.436, 3.323], [4.399, 2.568, 6.223], [10.1, 1.115, 2.667], [4.47, 9.742, 2.682], [2.442, 0.055, 5.5], [3.407, 1.561, 10.123], [8.872, 8.189, 0.158], [9.836, 0.218, 5.479], [9.642, 5.06, 2.779], [7.046, 3.738, 1.926], [1.24, 6.546, 9.716], [1.483, 3.453, 1.162], [4.806, 6.62, 0.494], [4.391, 3.948, 1.772], [1.343, 8.163, 1.959], [3.076, 4.657, 9.374], [2.222, 5.616, 2.899], [9.373, 2.657, 0.737], [0.804, 3.178, 4.313], [7.152, 9.154, 2.279], [3.066, 7.398, 7.42]], "Ni": [[7.246, 8.618, 4.074], [8.513, 7.776, 1.981], [4.299, 0.303, 1.063], [5.994, 7.88, 1.508], [3.013, 6.458, 10.121], [2.61, 9.142, 6.935], [9.783, 6.578, 0.069], [0.425, 6.696, 2.433], [5.704, 1.919, 5.071], [8.543, 0.056, 2.596], [6.829, 6.404, 3.325], [4.693, 8.186, 3.771], [6.898, 0.301, 0.959], [9.334, 8.413, 8.652], [9.13, 0.706, 7.182], [2.872, 9.028, 2.219], [3.515, 5.61, 7.635], [4.839, 8.18, 9.66], [6.598, 6.198, 6.987], [8.231, 6.678, 5.228], [4.788, 7.805, 7.062], [1.356, 8.263, 0.158], [9.244, 4.163, 9.388], [3.752, 0.124, 4.21], [4.453, 3.629, 8.644], [9.609, 8.989, 4.292], [7.867, 6.203, 9.008], [0.056, 8.934, 6.507], [7.5, 0.997, 8.884], [7.809, 2.583, 6.219], [7.403, 2.508, 3.488], [3.665, 0.952, 6.491], [0.603, 9.728, 2.303], [1.133, 5.198, 6.466], [6.9, 3.684, 8.534], [1.163, 1.077, 6.352], [5.048, 6.2, 5.107], [2.13, 1.832, 8.576], [7.242, 8.606, 9.771], [0.176, 3.101, 7.371], [5.37, 1.729, 9.803], [5.83, 9.695, 8.053], [7.659, 8.637, 6.773], [9.941, 1.723, 9.341], [5.701, 9.736, 5.651], [2.626, 7.004, 5.699], [9.562, 6.727, 7.123], [1.813, 0.465, 0.326], [0.327, 6.914, 4.96], [2.752, 3.304, 6.755], [7.071, 4.519, 4.935], [9.541, 4.404, 4.811], [1.341, 7.426, 8.086], [5.661, 1.852, 7.457], [9.478, 9.94, 0.227], [7.903, 0.479, 5.046]]}}, "structure_relaxed_by_dft": {"cubic_cell_side_angstrom": 10.263, "positions_angstrom": {"Al": [[3.199, 3.243, 0.541], [5.37, 4.27, 6.542], [1.07, 4.113, 2.774], [3.922, 5.684, 2.065], [6.043, 0.437, 3.271], [5.536, 5.851, 9.178], [1.275, 4.756, 8.823], [0.816, 9.909, 8.538], [8.217, 5.211, 1.355], [7.517, 2.595, 0.448], [3.828, 0.128, 8.66], [9.764, 1.796, 4.398], [1.753, 8.823, 4.381], [8.662, 4.666, 6.993]], "B": [[7.066, 0.491, 6.844], [2.018, 6.204, 4.102], [8.631, 2.557, 8.084], [9.682, 1.296, 1.414], [5.696, 3.75, 1.941], [7.031, 7.677, 8.171], [1.154, 3.373, 5.653], [8.991, 6.077, 3.397], [6.023, 7.868, 5.554], [5.637, 9.967, 9.925], [0.368, 3.25, 0.415]], "N": [[5.043, 6.559, 3.245], [4.395, 2.646, 6.281], [10.061, 1.089, 2.738], [4.436, 9.841, 2.689], [2.376, 0.041, 5.446], [3.359, 1.502, 10.055], [8.829, 8.207, 0.163], [9.774, 0.167, 5.461], [9.653, 5.028, 2.656], [7.059, 3.731, 1.924], [1.253, 6.548, 9.628], [1.503, 3.345, 1.198], [4.744, 6.569, 0.479], [4.386, 3.873, 1.837], [1.37, 8.15, 1.917], [3.07, 4.557, 9.406], [2.233, 5.561, 2.919], [9.389, 2.574, 0.752], [0.802, 3.161, 4.329], [7.075, 9.095, 2.202], [3.13, 7.436, 7.409]], "Ni": [[7.079, 8.602, 4.031], [8.457, 7.75, 1.958], [4.281, 0.326, 1.027], [5.781, 7.702, 1.684], [2.973, 6.313, 10.145], [2.683, 9.148, 6.893], [9.793, 6.671, 10.226], [0.461, 6.677, 2.357], [5.666, 2.069, 5.043], [8.487, 0.003, 2.588], [6.868, 6.305, 3.344], [4.567, 8.274, 3.869], [6.868, 0.296, 0.947], [8.878, 8.656, 8.582], [9.092, 0.668, 7.196], [2.883, 9.046, 2.175], [3.483, 5.622, 7.553], [4.557, 8.328, 9.882], [6.786, 6.232, 6.872], [8.326, 6.611, 5.12], [4.913, 7.666, 7.261], [1.522, 8.252, 0.108], [9.291, 4.12, 9.358], [3.656, 0.27, 4.153], [4.512, 3.709, 8.648], [9.511, 8.913, 4.297], [7.856, 6.018, 9.074], [0.081, 8.918, 6.491], [7.489, 1.067, 8.862], [7.809, 2.561, 6.227], [7.45, 2.53, 3.524], [3.562, 1.071, 6.398], [0.58, 9.676, 2.328], [0.997, 5.197, 6.488], [6.963, 3.668, 8.537], [1.112, 1.012, 6.372], [5.064, 6.23, 5.077], [2.097, 1.724, 8.527], [7.033, 8.338, 10.047], [0.212, 3.043, 7.37], [5.371, 1.753, 9.791], [6.087, 9.51, 8.112], [7.663, 8.652, 6.457], [9.965, 1.685, 9.34], [5.565, 9.864, 5.75], [2.641, 7.01, 5.693], [9.376, 6.845, 7.195], [1.755, 0.473, 0.336], [0.358, 6.897, 4.959], [2.732, 3.376, 6.796], [7.055, 4.497, 4.983], [9.492, 4.391, 4.734], [1.361, 7.394, 7.974], [5.615, 1.788, 7.434], [9.525, 9.898, 0.272], [7.829, 0.48, 5.009]]}}, "run_times": ["melt and quench on the learned potential PET-MAD-S 1.6, 6 runs (98 to 102 atoms): 4,867 to 5,842 s each on 4 vCPUs (AMD EPYC).", "tight r²SCAN relaxation in our DFT code, 6 runs (98 to 102 atoms): 31 to 80 s each on 16 vCPUs (AMD EPYC, Intel Xeon).", "r²SCAN relaxations in our DFT code at a strain of each sign, 30 runs (98 to 102 atoms): 37 to 88 s each on 16 vCPUs (AMD EPYC, Intel Xeon)."]}